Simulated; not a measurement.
{"formula": "CuFeO3", "space_group": "R-3", "property": "refractive index and optical absorption", "method": {"name": "r²SCAN+U by independent particles, moved to HSE06's gap, without excitons, local fields, phonons or spin–orbit coupling", "program": "dft", "known_error": "We have no test on magnets, and in our tests on 54 other crystals with direct gaps over 1.2 eV, it missed the refractive index measured below the gap by 3% on average."}, "notes": ["The onsets share the error of HSE06's gap. In our tests on 44 magnetic insulators of 3d metals, HSE06 missed the measured gap, mostly an edge of absorption, by 0.7 eV on average, and was usually too wide.", "Coordinates of k are in the reciprocal axes of the conventional cell.", "The remaining notes are on the crystal's structure and ground state.", "r²SCAN binds monovalent Cu in oxides too weakly against divalent Cu and the metal, by about 0.1 eV for each Cu atom in our test against measurement. So it makes Cu₂O unstable against CuO and Cu, though the real one is stable.", "r²SCAN+U can choose the wrong magnetic order, or give one to a crystal that really has none."], "caution": "Some of these results are doubtful; see the notes after them.", "values": {"refractive_index_at_long_wavelengths": 3.15, "electronic_permittivity": 9.92, "refractive_index_at_589_nm": 4.08, "refractive_index_at_589_nm_by_polarisation": {"across c": 4.0, "along c": 4.31}, "birefringence_at_long_wavelengths": 0.095, "birefringence_at_589_nm": 0.307, "abbe_number": null, "onset_of_direct_absorption_at_1_per_μm_eV": 1.82, "onset_above_band_gap_eV": 0.09, "onset_of_direct_absorption_at_10_per_μm_eV": 1.89, "direct_absorption_at_589_nm_per_μm": 27, "efficiency_of_an_ideal_solar_cell_0.5_μm_thick_by_direct_absorption_percent": 25.1}, "structure": {"cell": {"a": 4.985, "c": 13.601}, "sites": [["Cu", "6c", 0, 0, 0.1534], ["Fe", "6c", 0, 0, 0.3563], ["O", "18f", 0.0026, 0.3066, 0.7504]], "relaxed_in": "r²SCAN+U (U = 2.5 eV on Fe)", "starting_structure": "a calculated one, made by putting other elements into a structure from the Materials Project or the Crystallography Open Database and relaxing it with the learned potential PET-OMat"}, "ground_state": {"method": "r²SCAN+U", "program": "dft", "energy_above_hull_meV_per_atom": 32, "magnetic_order": "ferrimagnetic"}, "notes_on_the_results": {"notes": ["Every transition is moved up by 1.03 eV, which makes the least direct gap 1.82 eV, as in HSE06. The band gap in HSE06 is 1.73 eV, and without phonons nothing is absorbed between the two.", "The transition across r²SCAN+U's least direct gap, at a point near k = (0.22, 0.22, 0.93), is weak: its Kane energy 2|p|²/m is 0.21 eV, as a mean over polarisations (0.30 across c and 0.05 along c). The first transition at that point whose mean Kane energy is 1 eV or more lies 1.72 eV higher. But absorption is strong just above that gap, so the transition across the least direct gap doesn't describe the edge.", "The polarisations' onsets lie close together: their spread, from where one reaches 1 per μm to where all do, is 0.03 eV.", "Up to 9 eV, the mean ε₂, smoothed by 0.1 eV, has peaks of 16 at 2.6 eV and 9.0 at 3.9 eV.", "Light of 589 nm lies above the direct gap, so the index there is the real part of a complex one, which we haven't tested and which can change fast with the wavelength. The mean index doesn't rise from 656 nm to 486, where it is 4.80 and 3.83, so it has no Abbe number.", "Sunlight (AM1.5G) offers 21.6 mA/cm² above the band gap of 1.73 eV, of which a film 500 nm thick on a mirror, with no reflection at its front, absorbs 19.0 by direct transitions. With only the radiative loss of a perfect absorber with that gap, a film's efficiency would be 25.1%. That is as uncertain as the absorption near the edge.", "The shift exceeds the gap that it corrects, so the strength of the absorption near the edge is uncertain. Where that absorption is strong, the index is uncertain too, even at long wavelengths. In a magnet one shift for all transitions is crude, and those within an ion's own shell, which colour many such crystals, are missing.", "The remaining notes are on the crystal's structure and ground state.", "The crystal has moments on Cu, which has no U, and in our tests on such compounds the gap in r²SCAN+U was typically a third of HSE06's."]}, "run_times": {"this_property": ["HSE06 single point with band energies (10 atoms, 81 k-points, bands at 13 k-points, spin-polarised): 25 s on 16 vCPUs (AMD EPYC).", "r²SCAN+U single point with independent-particle optics, 2 runs (10 atoms, 432 k-points, spin-polarised): 41 s (1 k-point for the optics, 23 empty bands) and 8.6 min (35 empty bands, k·p interpolation between the k-points) on 4 vCPUs (AMD EPYC).", "Together these used 44 vCPU-minutes."]}}